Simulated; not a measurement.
{"formula": "CoV2O6", "space_group": "Amm2", "property": "magnetic ground state among collinear orders", "method": {"name": "r²SCAN+U (U = 2.3 eV on Co and 1 eV on V)", "program": "dft", "known_error": "On oxides and halides with a U in our tests, it told rightly whether a magnet has a net moment or is an antiferromagnet in 158 of 184, missed measured ordered moments by 0.3 μB on average, and gave an order to 10 of 11 that really have none. Its competing phases and elements may have used any of our builds. Put on one zero, their energies agreed within 0.13 meV per atom in nine of ten, but about one magnetic run in fifty ended in another state."}, "notes": ["The moments are spins alone, and a site's is that within a sphere whose radius is about 0.4 of its atom's shortest bond.", "In our tests on oxides, the gap in r²SCAN with a U missed measured ones by 0.5 eV on average, and was about as often too wide as too narrow."], "caution": "Some of these results are doubtful; see the notes after them.", "structure": {"cell": {"a": 5.149, "b": 5.448, "c": 9.516}, "sites": [["Co", "2a", 0, 0, 0], ["V", "2a", 0, 0, 0.3783], ["V", "2b", 0.5, 0, 0.5045], ["O", "2a", 0, 0, 0.2061], ["O", "2b", 0.5, 0, 0.6696], ["O", "8f", 0.2429, 0.2212, 0.4439]], "relaxed_in": "r²SCAN+U (U = 2.3 eV on Co and 1 eV on V)", "starting_structure": "a calculated one from the Alexandria database"}, "values": {"magnetic_order": "antiferromagnetic", "kind_of_order_is_decided_in_this_method": true, "net_moment_μB_per_formula_unit": 0.0, "site_moments_μB": {"Co": [2.55, -2.55]}, "list_of_orders": [{"order": "the ground state's order (spins opposed in none of the Co–Co pairs at 5.15 Å, all at 5.45 Å and half at 5.48 Å)", "energy_meV_per_magnetic_atom": -1.5}, {"order": "spins opposed in all of the Co–Co pairs at 5.15 Å, all at 5.45 Å and half at 5.48 Å", "energy_meV_per_magnetic_atom": -1.4}, {"order": "spins opposed in none of the Co–Co pairs at 5.15 Å, none at 5.45 Å and all at 5.48 Å", "energy_meV_per_magnetic_atom": -0.2}, {"order": "spins opposed in all of the Co–Co pairs at 5.15 Å, none at 5.45 Å and all at 5.48 Å", "energy_meV_per_magnetic_atom": -0.1}, {"order": "parallel spins", "energy_meV_per_magnetic_atom": 0}]}, "measured": ["Measured on CoV2O6 (P-1): saturation moment per atom 0.3222 μB (powder, in a saturating field, 2 K, magnetisation isotherm)."], "ground_state": {"method": "r²SCAN+U", "program": "dft", "energy_above_hull_meV_per_atom": 84}, "notes_on_the_results": {"notes": ["By their coarse meshes of k-points, the list's energies can be several meV off.", "The crystal lies 84 meV per atom above another structure of this formula, one from the Materials Project in space group C2/m.", "Another structure of this formula, a measured one (COD 2002873) in space group P-1, lies 82 meV per atom below the crystal.", "Spins are parallel out to 5.15 Å, and opposed in all of the Co–Co pairs at 5.45 Å and in half at 5.48 Å. The spins form alternating (011) layers, 4.7 Å apart.", "This is the lowest state found from seven collinear starts. The list's distances and energies, per Co, are from rougher runs with fewer k-points, on the structure relaxed from parallel spins. With the full k-points, and relaxed only where that promised a gain, this state lies 1.5 meV per Co below parallel spins. Relaxing this order promised next to no gain, so its structure is the one to which the parallel start relaxed. The list leaves out further states, from +0.3 up.", "The electrons with a U may settle in several states, and this is the lowest that a search found in this cell."]}}